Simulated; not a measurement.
{"formula": "Y2AgGe3", "space_group": "Fmmm", "property": "optical response and colour of a metal", "method": {"name": "r²SCAN", "program": "dft", "known_error": "In our tests on 21 metals, its reflectance near 633 nm missed the measured one by 4 percentage points in the median, but by 19 to 28 in copper, TiN and AuAl₂, and in an earlier test by 38 in VN."}, "notes": ["The spectrum is that of independent particles, without local fields or spin–orbit coupling. The free electrons' damping isn't calculated, but taken as 0.1 eV. The transitions between bands are smeared by 0.1 eV, and their lifetimes, which would smooth peaks and dips, are left out.", "A reflectance is a flat surface's at normal incidence, and the colour is that of its mirror reflection in daylight. They and ε are means over polarisations. The film is free-standing and has that mean ε, and the sunlight is AM1.5G. The sphere is far smaller than the wavelength, and a value for a range is a mean over photon energy.", "The lowest plasmon is taken as the first energy at which ε₁ rises through zero with an ε₂ under 2, or under 5 if that zero is sharp. The strongest peak of energy loss can lie far higher. Over 8 eV ε₁ often grazes zero, so the plasmon can be many eV wide, and another zero could have counted. Its energy hasn't been tested against measurement."], "values": {"unscreened_plasma_energy_of_free_electrons_eV": 2.84, "least_unscreened_plasma_energy_over_polarisations_eV": 2.61, "polarisation_of_plasmon_and_onset": "along b", "lowest_plasmon_eV": 15.15, "interband_onset_eV": null, "reflectance_percent": {"450 nm": 51, "550 nm": 54, "633 nm": 53, "650 nm": 52}, "permittivity_at_633_nm": {"ε1": 5.0, "ε2": 24}, "interband_ε2": {"0.5 eV": 50, "0.75 eV": 26, "1 eV": 21, "1.25 eV": 27, "1.5 eV": 28, "2 eV": 23, "3 eV": 14, "5 eV": 8.0}, "colour_CIELAB": {"L*": 78, "a*": -3, "b*": 2, "C*": 3}, "sunlight_absorbed_by_an_opaque_piece_percent": 46, "daylight_through_a_10_nm_film_percent": 20, "width_of_hyperbolic_range_eV": 0.0, "absorption_of_a_small_sphere_in_water_um2_per_um3": {"400 to 700 nm": 14, "700 to 1350 nm": 4.5}, "mean_interband_ε2_from_800_to_2500_nm": 28}, "structure": {"cell": {"a": 8.109, "b": 8.506, "c": 14.679}, "sites": [["Y", "8f", 0.25, 0.25, 0.25], ["Y", "8g", 0.242, 0, 0], ["Ag", "8i", 0, 0, 0.3338], ["Ge", "8i", 0, 0, 0.1656], ["Ge", "16m", 0, 0.2489, 0.4172]], "relaxed_in": "r²SCAN", "starting_structure": "a guess, made by putting other elements into a known structure and scaling its cell"}, "ground_state": {"method": "r²SCAN", "program": "dft", "energy_above_hull_meV_per_atom": 86, "magnetic_order": "none"}, "notes_on_the_results": {"notes": ["The free electrons' plasma energy is 2.84 eV (2.6 along a, 3.2 along b and 2.7 along c). The plasmon is given for light polarised along b, where the crystal conducts best. That polarisation's ε₁ first rises through zero at 0.79 eV, but with an ε₂ of 32 that is too damped to count as a plasmon. The lowest zero that is sharp, or has little loss, is the plasmon at 15.15 eV.", "Up to 8 eV, the mean ε₂ of the transitions between bands has a local peak of 28 at 1.4 eV. For light polarised along b, the ε₂ of the transitions between bands is already over 1 at 0.3 eV, the lowest energy that is looked at, so no onset is given. A clear window, in which it stays under 1 just above the plasmon, is looked for only where the plasmon lies under 5 eV.", "At 633 nm, by axis, ε is 5.3 + 16i along a, 2.4 + 27i along b and 7.2 + 28i along c. Depending on the polarisation, it reflects 46% along a, 57% along b and 56% along c, a contrast of 11 points.", "The absorption of a small sphere of it in water has no strong, clear peak between 0.5 and 5 eV, but rises to 63 μm² per μm³ by 5 eV. The sphere's plasmon needs ε₁ near −3.5 and a small ε₂.", "From 5.13 eV to 6.60 eV, ε₁ is negative for one polarisation and positive for another, and that is the widest of several such stretches. But to count as hyperbolic it has to be larger in size than ε₂ in both, and no such range is 0.05 eV wide. Within that stretch it comes nearest at 5.88 eV, where ε is 1.9 + 6.2i along a, −3.7 + 6.4i along b and −4.0 + 5.9i along c."]}, "run_times": {"this_property": ["r²SCAN single point with independent-particle optics (12 atoms, 243 k-points, 178 bands, k·p interpolation between the k-points): 2.5 min on 4 vCPUs (AMD EPYC)."]}}